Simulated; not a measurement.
{"formula": "Y2MnS4", "space_group": "Fd-3m", "property": "phonon spectrum", "method": {"name": "harmonic phonons by finite displacements in r²SCAN", "program": "The DFT code for the forces and phonopy 4.13 for the interpolation, with our own scripts for the force constants and sums", "known_error": "In our tests of r²SCAN on magnetic insulators, mostly with a U, the highest optical frequency at Γ, without any longitudinal shift, was typically 1% from the measured one and at worst 35% (17 crystals), and the entropy, which lacks the spins' part, up to 22% too low (4)."}, "notes": ["The force constants are from frozen waves at 5 distinct wavevectors, on a superlattice that is at least 15 Å across.", "Its magnetic state has less symmetry than its space group, as has any distortion that comes with it, which can split modes, and where it makes two kinds of one named point, the softer is listed.", "The LO–TO splitting is from Born charges and ε∞ found by perturbation theory with PBEsol+U, on the crystal as relaxed in PBEsol+U, with a U of 3.9 eV on Mn, so the longitudinal modes and the highest frequency are less sure than the rest.", "The optical frequencies at Γ are without the shift of the longitudinal modes.", "The sums over the modes are given whether or not the crystal survives to each temperature, and leave out anharmonicity, thermal expansion and the spins' part.", "An instability between the calculated wavevectors could be missed, as could a weak one to a uniform strain.", "The Debye temperature is that of a Debye spectrum with the same mean frequency, and can lie far from the usual one, which rests on the sound waves.", "The dispersion's lines are in the reciprocal axes of the conventional cell, and run from Γ up to the wave that doubles the primitive cell. A point with * is interpolated, which is least sure for the lowest branches, and can make a real mode imaginary. At ζ = 0 the longitudinal modes have their shift for that direction. The moments make some equivalent directions unlike. Each line is only one of those, and its indices don't say which.", "The remaining notes are on the crystal's structure and ground state.", "r²SCAN can choose the wrong magnetic order, or give one to a crystal that really has none."], "caution": "The crystal's structure or ground state is in some doubt; see the notes after the results.", "structure": {"origin_choice": 2, "cell": {"a": 11.09}, "sites": [["Y", "16c", 0, 0, 0], ["Mn", "8b", 0.375, 0.375, 0.375], ["S", "32e", 0.2466, 0.2466, 0.2466]], "relaxed_in": "r²SCAN", "starting_structure": "a calculated one from the Alexandria database"}, "values": {"has_imaginary_modes": false, "highest_frequency_cm-1": 341, "optical_frequencies_at_gamma_cm-1": [61, 61, 61, 109, 109, 109, 117, 117, 136, 136, 136, 200, 200, 200, 201, 201, 201, 203, 203, 207, 207, 207, 214, 214, 214, 228, 242, 242, 249, 249, 249, 280, 280, 280, 289, 289, 289, 316, 330], "highest_longitudinal_frequency_at_gamma_cm-1": 339, "frequencies_at_zone_boundary_cm-1": {"L": [50, 50, 55, 73, 73, 98, 98, 111, 113, 113, 131, 135, 149, 158, 158, 182, 182, 202, 202, 203, 203, 207, 209, 216, 221, 221, 222, 222, 236, 236, 254, 254, 256, 262, 275, 276, 282, 282, 303, 309, 331, 341], "X": [59, 59, 71, 71, 96, 96, 109, 109, 110, 110, 137, 137, 146, 147, 171, 171, 182, 182, 202, 202, 205, 205, 219, 219, 222, 222, 225, 225, 231, 232, 265, 265, 266, 266, 274, 274, 277, 277, 316, 316, 320, 320]}, "dispersion_cm-1": {"(ζ, 0, 0)": {"ζ = 0": [0, 0, 0, 61, 61, 61, 109, 109, 110, 117, 117, 136, 136, 136, 200, 200, 201, 201, 201, 203, 203, 207, 207, 207, 214, 214, 214, 228, 242, 242, 245, 249, 249, 249, 280, 280, 289, 289, 289, 316, 330, 339], "ζ = 1/2*": [43, 43, 65, 65, 74, 76, 101, 111, 112, 112, 116, 136, 136, 149, 189, 189, 190, 202, 202, 204, 204, 210, 212, 212, 212, 218, 218, 221, 236, 239, 252, 253, 253, 258, 278, 278, 286, 286, 301, 312, 329, 333], "ζ = 1": [59, 59, 71, 71, 96, 96, 109, 109, 110, 110, 137, 137, 146, 147, 171, 171, 182, 182, 202, 202, 205, 205, 219, 219, 222, 222, 225, 225, 231, 232, 265, 265, 266, 266, 274, 274, 277, 277, 316, 316, 320, 320]}, "(ζ, ζ, 0)": {"ζ = 0": [0, 0, 0, 61, 61, 61, 109, 109, 110, 117, 117, 136, 136, 136, 200, 200, 201, 201, 201, 203, 203, 207, 207, 207, 214, 214, 214, 228, 242, 242, 245, 249, 249, 249, 280, 280, 289, 289, 289, 316, 330, 339], "ζ = 1/2*": [48, 63, 68, 68, 76, 97, 98, 106, 110, 113, 121, 133, 147, 160, 172, 179, 181, 199, 204, 206, 206, 206, 212, 216, 216, 217, 221, 225, 235, 235, 255, 257, 259, 260, 274, 277, 282, 283, 306, 312, 328, 334], "ζ = 1": [59, 59, 71, 71, 96, 96, 109, 109, 110, 110, 137, 137, 146, 147, 171, 171, 182, 182, 202, 202, 205, 205, 219, 219, 222, 222, 225, 225, 231, 232, 265, 265, 266, 266, 274, 274, 277, 277, 316, 316, 320, 320]}, "(ζ, ζ, ζ)": {"ζ = 0": [0, 0, 0, 61, 61, 61, 109, 109, 110, 117, 117, 136, 136, 136, 200, 200, 201, 201, 201, 203, 203, 207, 207, 207, 214, 214, 214, 228, 242, 242, 245, 249, 249, 249, 280, 280, 289, 289, 289, 316, 330, 339], "ζ = 1/4*": [33, 33, 58, 69, 69, 72, 106, 106, 110, 111, 117, 131, 147, 147, 188, 194, 194, 201, 201, 203, 204, 204, 212, 212, 213, 220, 220, 220, 239, 239, 251, 251, 251, 255, 277, 278, 286, 286, 298, 313, 331, 340], "ζ = 1/2": [50, 50, 55, 73, 73, 98, 98, 111, 113, 113, 131, 135, 149, 158, 158, 182, 182, 202, 202, 203, 203, 207, 209, 216, 221, 221, 222, 222, 236, 236, 254, 254, 256, 262, 275, 276, 282, 282, 303, 309, 331, 341]}}, "density_of_states": {"bin_width_cm-1": 20, "percent_of_modes": [0, 1, 3, 8, 4, 9, 4, 5, 4, 5, 21, 9, 6, 11, 3, 5, 5, 0]}, "mean_frequency_cm-1": 194, "mean_frequency_by_element_cm-1": {"Y": 149, "Mn": 149, "S": 228}, "debye_temperature_of_the_mean_frequency_K": 373, "widest_gap_cm-1": 6, "branch_groups": [{"branches": 34, "range_cm-1": [0, 267], "kinetic_energy_percent": {"S": 50, "Y": 33, "Mn": 16}}, {"branches": 8, "range_cm-1": [273, 341], "kinetic_energy_percent": {"S": 86}}], "zero_point_energy_meV_per_atom": 36.1, "vibrational_free_energy_meV_per_atom": {"50 K": 36, "100 K": 33, "200 K": 17, "298 K": -10, "600 K": -134, "1000 K": -356}, "vibrational_entropy_J_per_K_mol_atoms": {"50 K": 2.7, "100 K": 9.2, "200 K": 21.5, "298 K": 30.3, "600 K": 46.9, "1000 K": 59.5}, "isochoric_heat_capacity_J_per_K_mol_atoms": {"50 K": 5.5, "100 K": 13.7, "200 K": 20.9, "298 K": 23.0, "600 K": 24.4, "1000 K": 24.8}, "isochoric_specific_heat_at_298_K_J_per_g_K": 0.445, "mean_on_site_force_constant_N_per_m": {"Y": 144, "Mn": 83, "S": 107}, "rms_displacement_along_one_axis_at_298_K_Å": {"Y": 0.095, "Mn": 0.101, "S": 0.097}, "rms_displacement_along_one_axis_at_0_K_Å": {"Y": 0.041, "Mn": 0.049, "S": 0.052}}, "ground_state": {"method": "r²SCAN", "program": "dft", "energy_above_hull_meV_per_atom": 21, "magnetic_order": "antiferromagnetic"}, "notes_on_the_results": {"notes": ["The zone's boundary is listed only where a wave doubles the cell. The softest mode there has 60% of its kinetic energy on Y and 32% on S, and moves the atoms mostly across the wavevector.", "The forces are those of its calculated antiferromagnetic order at 0 K.", "The remaining notes are on the crystal's structure and ground state.", "Without a U, the gap in r²SCAN of a compound with moments on an open d shell can be several times too narrow."]}, "run_times": {"this_property": ["r²SCAN single point, 65 runs (spin-polarised): from 26 s (28 atoms, 32 k-points) to 2.8 min (56 atoms, 16 k-points) on 16 vCPUs, summing to 68 min.", "PBEsol+U single point (28 atoms, 18 k-points, spin-polarised): 26 s on 4 vCPUs (AMD EPYC).", "PBEsol+U single point (28 atoms, 64 k-points, spin-polarised): 21 s on 16 vCPUs (AMD EPYC).", "PBEsol+U relaxation (28 atoms, 18 k-points, spin-polarised, 5 steps): 19 s on 16 vCPUs (AMD EPYC).", "PBEsol+U single point with band energies, 2 runs (28 atoms, 64 k-points, spin-polarised): 21 s (bands at 4 k-points) and 41 s (bands at 42 k-points) on 16 vCPUs (AMD EPYC).", "PBEsol+U DFPT permittivity and Born charges with their ground state (28 atoms, 36 k-points, further k-points of its own for the field's response, spin-polarised): 2.4 min on 16 vCPUs (AMD EPYC).", "phonopy, phonon spectrum and thermal properties from given force constants (14 atoms): 8 s on 4 vCPUs (Intel Xeon).", "phonopy, phonon density of states from given force constants (14 atoms): 3 s on 4 vCPUs (AMD EPYC).", "phonopy, phonon dispersion from given force constants (14 atoms): 2 s on 4 vCPUs (AMD EPYC).", "Together these used 19 vCPU-hours."]}}